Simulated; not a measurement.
{"formula": "Cu2O(SeO4)", "space_group": "C2/m", "property": "relaxed structure and formation energy", "method": {"name": "r²SCAN", "program": "dft", "known_error": "On oxides and halides in our tests, it missed measured formation enthalpies by 0.07 eV per atom and volumes by 1% on average. Its competing phases and elements may have used any of our builds. Put on one zero, their energies agreed within 0.13 meV per atom in nine of ten, but about one magnetic run in fifty ended in another state."}, "notes": ["A learned potential took the relaxation's first steps, and DFT finished it. No distortion of lower symmetry was looked for, except any that an order of spins or orbitals brings, so the crystal may be unstable against one.", "The hull is built from a list of measured and predicted phases of these elements, in the same method. Most of those were relaxed by a learned potential and then loosely by DFT, which in a few left the potential's cell as it was.", "In our tests the cohesive energies of 22 transition metals missed by 0.4 eV per atom on average, and a compound carries its elements' errors in proportion.", "A label such as Cu1 counts that element's sites, in the structure's order.", "The formation energy is relative to fcc Cu, trigonal Se and O₂ molecules.", "Our list of phases has no other structure of this formula, so none was compared.", "Its gap is called direct or indirect in the zone of the magnetic cell, which is twice as large as the crystal's primitive cell and folds its bands.", "r²SCAN can choose the wrong magnetic order, or give one to a crystal that really has none."], "caution": "Some of these results are doubtful; see the notes after them.", "values": {"formation_energy_eV_per_atom": -0.695, "energy_above_hull_meV_per_atom": 18, "cohesive_energy_eV_per_atom": 3.76, "band_gap_eV": 1.07, "gap_is_direct": false, "least_direct_gap_eV": 1.08, "density_g_per_cm3": 4.7, "volume_Å3_per_atom": 12.63, "magnetic_order": "antiferromagnetic", "kind_of_order_is_decided_in_this_method": true, "net_moment_μB_per_formula_unit": 0.0, "dimensions_of_bonding": 3, "is_polar": false, "nearest_neighbours_Å": {"Se–O": 1.63, "Cu–O": 1.91}, "neighbours": {"Cu1": "6 O (2 at 1.91, 2 at 2.02 and 2 at 2.47 Å) [CuO₆ octahedron, uneven bonds, angles 78 to 102°]", "Cu2": "5 O at 1.91 to 2.12 Å [CuO₅ trigonal bipyramid]", "Se": "4 O (1 at 1.63, 1 at 1.64 and 2 at 1.67 Å) [SeO₄ tetrahedron, angles 106 to 116°]", "O1": "4 Cu (3 at 1.91 and 1 at 2.01 Å)", "O2": "1 Se at 1.64 Å and 1 Cu at 1.92 Å (Se–O–Cu 145°)", "O3": "1 Se at 1.63 Å and 2 Cu at 2.47 Å", "O4": "1 Se at 1.67 Å and 2 Cu at 2.02 and 2.12 Å"}, "shortest_distances_of_other_pairs_Å": {"Cu–Cu": 2.84}, "lowest_mixture_of_other_formulas": [{"formula": "CuSeO4", "space_group": "Pnma", "share_of_atoms": 0.75, "formation_energy_eV_per_atom": -0.693, "structure_is_from": "the Materials Project"}, {"formula": "CuO", "space_group": "C2/c", "share_of_atoms": 0.25, "formation_energy_eV_per_atom": -0.771, "structure_is_from": "the Materials Project"}], "energy_above_that_mixture_meV_per_atom": 18}, "structure": {"cell": {"a": 9.449, "b": 6.396, "c": 7.875, "beta": 121.89}, "sites": [["Cu", "4e", 0.25, 0.25, 0], ["Cu", "4i", 0.0653, 0, 0.2088], ["Se", "4i", 0.4008, 0, 0.6836], ["O", "4i", 0.1528, 0, 0.0258], ["O", "4i", 0.2878, 0, 0.4387], ["O", "4i", 0.2982, 0, 0.7972], ["O", "8j", 0.0232, 0.2886, 0.749]], "relaxed_in": "r²SCAN", "before_relaxation": {"source": "a calculated one from the Open Quantum Materials Database", "space_group": "C2/m", "cell": {"a": 9.308, "b": 6.327, "c": 7.632, "beta": 120.87}, "sites": [["Cu", "4e", 0.25, 0.25, 0], ["Cu", "4i", 0.068, 0, 0.2142], ["Se", "4i", 0.4089, 0, 0.6846], ["O", "4i", 0.1531, 0, 0.0251], ["O", "4i", 0.2902, 0, 0.4314], ["O", "4i", 0.3077, 0, 0.8103], ["O", "8j", 0.0329, 0.2808, 0.7441]]}}, "notes_on_the_results": {"notes": ["Through its 6 O, Cu1 shares edges with 4 Cu, and corners with 2 Cu (Cu–O–Cu 119°) and 4 Se. Through its 5 O, Cu2 shares edges with 3 Cu, and corners with 2 Cu (Cu–O–Cu 119°) and 3 Se. Through its 4 O, Se shares corners with 7 Cu.", "The relaxed crystal is itself among the listed phases, one built by analogy with a form of Cu₂SO₅.", "In rougher runs, whose k-points may differ, another magnetic order lies only 1.6 meV per Cu above the one that is given, and has a gap in r²SCAN that is about 0.3 eV narrower.", "In its magnetic order, a distortion shifts atoms by up to 0.02 Å, which is averaged out in the structure that is given.", "Without a U, the gap in r²SCAN of a compound with moments on an open d shell can be several times too narrow."]}, "run_times": {"relaxation_and_ground_state": ["The learned potential PET-MAD, first guess at the structure, which DFT may not use (16 atoms): 11 s on 4 vCPUs (Intel Xeon).", "r²SCAN single point, 2 runs (16 atoms): 18 s (48 k-points, spin-polarised) and 24 s (100 k-points, light settings) on 4 vCPUs (AMD EPYC).", "r²SCAN single point, 20 runs (spin-polarised): from 8 s (16 atoms, 96 k-points, light settings) to 43 s (32 atoms, 96 k-points) on 16 vCPUs (AMD EPYC), summing to 5.5 min.", "r²SCAN relaxation, 3 runs (spin-polarised): from 19 s (16 atoms, 100 k-points, 6 steps) to 32 s (32 atoms, 24 k-points, 6 steps) on 16 vCPUs (AMD EPYC), summing to 73 s.", "r²SCAN single point with band energies, 3 runs (32 atoms, 96 k-points, spin-polarised): from 71 s (bands at 10 k-points) to 1.8 min (bands at 71 k-points) on 16 vCPUs (AMD EPYC), summing to 4.8 min.", "Together these used 3.1 vCPU-hours."]}}